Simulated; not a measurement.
{"material": "amorphous Ta₀.₉Ge₀.₁O₂.₄₅ on Si", "family": "amorphous insulators on silicon, germanium and other cubic channels", "design": {"channel": "Si", "host": "Ta", "guest": "Ge", "share": 0.1, "nitrogen": 0}, "what": "one periodic stack of amorphous Ta₀.₉Ge₀.₁O₂.₄₅ and Si(001), with two interfaces", "formula": "Ta28Ge3O92Si88", "method": "A stack is periodic, with two abrupt interfaces on Si(001), and has no native oxide, interlayer, hydrogen or fixed charge. The insulator has just enough extra anions to take the electrons of the faces' cut bonds. The insulator was melted and quenched between the faces by the learned potential PET-MAD, with every mass set to 25 u, under restraints that keep the channel whole, its back bonds free of anions, the anions apart and the film unpolarised. Then r²SCAN relaxed it for up to about eight steps at one k-point, with the channel's inner planes held, and lined up the two sides by the potentials at their atoms. The insulator's edges are medians over 6 cells of the glass alone, which PET-MAD quenched and r²SCAN relaxed. They are from PBE0 with 1/ε∞ of exact exchange, in one snapshot of PET-MAD's zero-point and 300 K vibrations. The channel's edges are HSE06's at r²SCAN's lattice, with the valence edge raised as spin–orbit coupling raises r²SCAN's. The code is our DFT code, but for the channel's lattice and spin–orbit shift and the glass's ε∞, which are VASP's.", "check_against_measurements": {"summary": "This method failed its check, against internal photoemission from one group on 12 channels and photoemission from seven groups on silicon. Between channels, a change in the insulator's conduction edge over the channel's valence edge was 0.68 eV off (root mean square), where 0.5 was allowed and predicting no change gives 0.70. A change of insulator was 0.69 eV off for electrons, against 0.64, and 0.87 for holes, against 0.92. Without silica, both were about twice as far off as predicting no change. Against internal photoemission, the conduction edges of insulators other than silica lay 0.5 eV too low on silicon, on average, and 0.5 eV too high on germanium. Barriers for holes were 0.7 eV too high on average, and Al₂O₃'s and HfO₂'s on silicon 0.9 to 2.3 eV too high. Nine of the alloy channels weren't compared, SiGe among them. The channel's gap, which the barrier for electrons subtracts, is unchecked, as are the density, the permittivity and the bonds.", "properties": {}}, "caveats": ["The potential feels no long-range field, and it sets where the ions near the interface end up, and so the interface's dipole. Melting eight pairs again in r²SCAN moved their mean barriers by up to 0.7 eV, and the standard errors leave that out.", "A stack has a gap if r²SCAN gives it over 0.3 eV at its one k-point. The others are averaged in, and the mean is unsound if they are the majority.", "By our own rule, a cell is partly crystallised if its cations' strongest Bragg peak is over half a perfect crystal's. Glassy ones have 0.15 to 0.4 of it, and some lie between.", "The hybrid's gaps of these glasses can miss those of real films by about 2 eV either way. Silica's is 9.9 eV against a measured 8.9 (Afanas'ev and Stesmans, 2000)."], "against_photoemission": "This very pair wasn't compared. In the check's Ta₂O₅ on Si, the barrier for holes is 0.53 eV above one group's measured value. This design may miss by another amount.", "this_stack": {"electron_barrier_ev": null, "hole_barrier_ev": null, "r2scan_gap_at_one_k_point_ev": 0.127}, "mean_of_all_stacks": {"electron_barrier_ev": null, "hole_barrier_ev": null, "percent_with_a_gap": 10.0}, "partly_crystallised": false, "strongest_bragg_peak_of_the_cations": 0.341, "mean_atom_of_the_channel_faces": {"bonds_to_insulator_anions": 2.062, "bonds_to_insulator_cations": 0.0, "bonds_along_the_face": 0.0, "share_with_under_four_bonds": 0.0}, "largest_force_left_ev_angstrom": 0.074, "quench_ps": 13.8, "structure_from_learned_potential": {"lattice_angstrom": [[10.88, 0.0, 0.0], [0.0, 10.88, 0.0], [0.0, 0.0, 32.842]], "sites_fractional": [["Si", 0.0022, 0.0307, 0.4206], ["Si", 0.2123, 0.2418, 0.4197], ["Si", 0.0292, 0.5218, 0.4131], ["Si", 0.2279, 0.7329, 0.4144], ["Si", 0.5187, 0.009, 0.4177], ["Si", 0.7218, 0.2219, 0.4165], ["Si", 0.5194, 0.556, 0.4215], ["Si", 0.7434, 0.7425, 0.4066], ["Si", 0.1267, 0.377, 0.371], ["Si", 0.3688, 0.1279, 0.3808], ["Si", 0.1134, 0.8807, 0.3781], ["Si", 0.3737, 0.6312, 0.3726], ["Si", 0.6158, 0.3828, 0.3818], ["Si", 0.8687, 0.1282, 0.3728], ["Si", 0.6241, 0.8819, 0.3696], ["Si", 0.8805, 0.6204, 0.3715], ["Si", 0.9976, 0.2513, 0.3314], ["Si", 0.2477, 0.0015, 0.3354], ["Si", 0.0012, 0.7535, 0.3321], ["Si", 0.2546, 0.5006, 0.331], ["Si", 0.4954, 0.2533, 0.3364], ["Si", 0.7526, 0.0023, 0.33], ["Si", 0.4992, 0.7524, 0.3305], ["Si", 0.746, 0.4942, 0.3339], ["Si", 0.125, 0.125, 0.2899], ["Si", 0.375, 0.375, 0.2899], ["Si", 0.125, 0.625, 0.2899], ["Si", 0.375, 0.875, 0.2899], ["Si", 0.625, 0.125, 0.2899], ["Si", 0.875, 0.375, 0.2899], ["Si", 0.625, 0.625, 0.2899], ["Si", 0.875, 0.875, 0.2899], ["Si", 0.0, 0.0, 0.2485], ["Si", 0.25, 0.25, 0.2485], ["Si", 0.0, 0.5, 0.2485], ["Si", 0.25, 0.75, 0.2485], ["Si", 0.5, 0.0, 0.2485], ["Si", 0.75, 0.25, 0.2485], ["Si", 0.5, 0.5, 0.2485], ["Si", 0.75, 0.75, 0.2485], ["Si", 0.125, 0.375, 0.207], ["Si", 0.375, 0.125, 0.207], ["Si", 0.125, 0.875, 0.207], ["Si", 0.375, 0.625, 0.207], ["Si", 0.625, 0.375, 0.207], ["Si", 0.875, 0.125, 0.207], ["Si", 0.625, 0.875, 0.207], ["Si", 0.875, 0.625, 0.207], ["Si", 0.0, 0.25, 0.1656], ["Si", 0.25, 0.0, 0.1656], ["Si", 0.0, 0.75, 0.1656], ["Si", 0.25, 0.5, 0.1656], ["Si", 0.5, 0.25, 0.1656], ["Si", 0.75, 0.0, 0.1656], ["Si", 0.5, 0.75, 0.1656], ["Si", 0.75, 0.5, 0.1656], ["Si", 0.125, 0.125, 0.1242], ["Si", 0.375, 0.375, 0.1242], ["Si", 0.125, 0.625, 0.1242], ["Si", 0.375, 0.875, 0.1242], ["Si", 0.625, 0.125, 0.1242], ["Si", 0.875, 0.375, 0.1242], ["Si", 0.625, 0.625, 0.1242], ["Si", 0.875, 0.875, 0.1242], ["Si", 0.9964, 0.0018, 0.0809], ["Si", 0.25, 0.2527, 0.0829], ["Si", 0.0001, 0.4989, 0.082], ["Si", 0.2451, 0.757, 0.0831], ["Si", 0.501, 0.9964, 0.0831], ["Si", 0.7556, 0.2469, 0.0834], ["Si", 0.4951, 0.5016, 0.0858], ["Si", 0.7526, 0.7539, 0.0817], ["Si", 0.1252, 0.3739, 0.04], ["Si", 0.3769, 0.1244, 0.0438], ["Si", 0.1206, 0.8748, 0.0383], ["Si", 0.3713, 0.627, 0.0458], ["Si", 0.6201, 0.3744, 0.048], ["Si", 0.8703, 0.1226, 0.0389], ["Si", 0.6248, 0.8759, 0.0393], ["Si", 0.8807, 0.6309, 0.0406], ["Si", 0.0228, 0.2264, 0.9985], ["Si", 0.2345, 0.023, 0.0023], ["Si", 0.0199, 0.7298, 0.9938], ["Si", 0.2328, 0.5273, 0.0035], ["Si", 0.5198, 0.2353, 0.0054], ["Si", 0.687, 0.0107, 0.9865], ["Si", 0.5184, 0.7166, 0.0041], ["Si", 0.7264, 0.5164, 0.0103], ["O", 0.728, 0.0465, 0.5019], ["O", 0.0495, 0.0571, 0.6072], ["O", 0.9869, 0.8297, 0.6185], ["O", 0.6849, 0.5775, 0.7758], ["O", 0.7763, 0.4378, 0.9706], ["O", 0.3584, 0.0768, 0.6779], ["Ta", 0.7699, 0.8855, 0.4956], ["O", 0.216, 0.1906, 0.8349], ["O", 0.697, 0.3529, 0.7347], ["O", 0.8563, 0.354, 0.8048], ["Ta", 0.8853, 0.0192, 0.7517], ["O", 0.7806, 0.965, 0.6278], ["Ta", 0.5512, 0.653, 0.7482], ["O", 0.8664, 0.1139, 0.5595], ["O", 0.1656, 0.6427, 0.6149], ["Ta", 0.7341, 0.463, 0.916], ["Ta", 0.3406, 0.3546, 0.7449], ["O", 0.4914, 0.9284, 0.4577], ["Ta", 0.8205, 0.2087, 0.8384], ["Ta", 0.4545, 0.7641, 0.4844], ["Ta", 0.793, 0.2963, 0.6818], ["O", 0.1239, 0.4765, 0.5399], ["O", 0.8638, 0.8334, 0.8814], ["O", 0.8126, 0.8109, 0.4446], ["O", 0.8082, 0.9073, 0.712], ["O", 0.8422, 0.1554, 0.7193], ["O", 0.1172, 0.3149, 0.5974], ["O", 0.0824, 0.4552, 0.6563], ["O", 0.057, 0.011, 0.8965], ["Ta", 0.2176, 0.6042, 0.8357], ["O", 0.9211, 0.541, 0.5964], ["O", 0.5761, 0.9704, 0.6726], ["O", 0.7344, 0.7189, 0.6332], ["O", 0.9952, 0.2818, 0.953], ["O", 0.7655, 0.4635, 0.6603], ["O", 0.198, 0.9411, 0.8278], ["Ta", 0.9471, 0.6712, 0.8921], ["O", 0.4432, 0.5265, 0.7393], ["Ta", 0.0983, 0.0702, 0.8424], ["Ta", 0.2993, 0.3441, 0.8436], ["O", 0.118, 0.6769, 0.8784], ["O", 0.6158, 0.7302, 0.7029], ["O", 0.2962, 0.4646, 0.8003], ["Ta", 0.8782, 0.1675, 0.5033], ["O", 0.4107, 0.8964, 0.8785], ["O", 0.9949, 0.225, 0.8666], ["O", 0.3361, 0.5018, 0.8765], ["O", 0.4768, 0.0255, 0.818], ["O", 0.4641, 0.5864, 0.4668], ["Ta", 0.2079, 0.0543, 0.7092], ["Ta", 0.8934, 0.9694, 0.9112], ["O", 0.3022, 0.9463, 0.7561], ["Ta", 0.7055, 0.86, 0.6694], ["O", 0.7952, 0.2486, 0.4585], ["Ta", 0.3627, 0.8908, 0.8049], ["O", 0.6333, 0.793, 0.5053], ["O", 0.6246, 0.6156, 0.9929], ["Ta", 0.4369, 0.9042, 0.9322], ["O", 0.2591, 0.1996, 0.744], ["Ta", 0.0682, 0.3629, 0.4985], ["O", 0.4552, 0.7533, 0.9595], ["O", 0.8057, 0.0829, 0.8825], ["Ta", 0.5626, 0.1567, 0.7979], ["O", 0.432, 0.2834, 0.795], ["O", 0.1892, 0.4337, 0.7311], ["Ta", 0.0608, 0.5217, 0.7072], ["O", 0.9272, 0.5939, 0.7528], ["O", 0.6399, 0.6473, 0.4241], ["O", 0.949, 0.6524, 0.6718], ["Ta", 0.1007, 0.7599, 0.6536], ["O", 0.5876, 0.9716, 0.9481], ["O", 0.6392, 0.1516, 0.992], ["O", 0.8182, 0.9825, 0.9631], ["O", 0.0554, 0.1867, 0.5024], ["O", 0.4228, 0.2817, 0.8787], ["O", 0.5635, 0.4603, 0.9178], ["O", 0.7437, 0.1007, 0.7937], ["O", 0.974, 0.767, 0.9474], ["O", 0.6462, 0.2441, 0.8398], ["O", 0.2164, 0.3205, 0.9125], ["Ge", 0.0575, 0.2019, 0.6292], ["O", 0.1272, 0.6254, 0.9894], ["O", 0.3922, 0.7695, 0.5325], ["O", 0.8736, 0.8666, 0.5425], ["O", 0.9208, 0.3986, 0.7187], ["O", 0.6491, 0.2191, 0.6607], ["O", 0.128, 0.1207, 0.9895], ["O", 0.1282, 0.432, 0.8517], ["O", 0.1468, 0.6726, 0.7042], ["O", 0.5595, 0.1145, 0.7417], ["O", 0.0505, 0.0214, 0.7382], ["O", 0.7701, 0.6236, 0.9049], ["O", 0.115, 0.1286, 0.4257], ["O", 0.9101, 0.8559, 0.7831], ["Ta", 0.0506, 0.3526, 0.9015], ["O", 0.2986, 0.7793, 0.4542], ["Ta", 0.0858, 0.493, 0.5964], ["O", 0.1299, 0.1721, 0.6756], ["O", 0.2103, 0.3217, 0.4624], ["O", 0.9581, 0.0905, 0.8087], ["O", 0.9735, 0.5068, 0.9145], ["O", 0.9323, 0.019, 0.4653], ["Ta", 0.3972, 0.3968, 0.9233], ["Ge", 0.9599, 0.7082, 0.7902], ["Ge", 0.8319, 0.5939, 0.6386], ["O", 0.3133, 0.4918, 0.9636], ["O", 0.806, 0.3419, 0.8847], ["O", 0.1166, 0.6711, 0.7946], ["O", 0.9929, 0.4518, 0.4555], ["O", 0.3305, 0.7276, 0.8292], ["O", 0.4899, 0.7855, 0.7781], ["Ta", 0.8062, 0.4515, 0.7617], ["O", 0.907, 0.642, 0.8362], ["O", 0.4513, 0.2853, 0.9649], ["O", 0.1731, 0.904, 0.675], ["O", 0.4417, 0.2991, 0.7027], ["Ta", 0.9057, 0.9696, 0.5892], ["O", 0.1265, 0.6279, 0.4277], ["Ta", 0.5158, 0.1374, 0.6877], ["O", 0.6165, 0.1199, 0.4278], ["O", 0.9083, 0.25, 0.6433], ["O", 0.9065, 0.3377, 0.5211], ["O", 0.3041, 0.9771, 0.9598]]}, "structure_after_r2scan": {"lattice_angstrom": [[10.88, 0.0, 0.0], [0.0, 10.88, 0.0], [0.0, 0.0, 32.842]], "sites_fractional": [["Si", 0.0052, 0.0256, 0.4175], ["Si", 0.2149, 0.2376, 0.416], ["Si", 0.0319, 0.518, 0.4115], ["Si", 0.2313, 0.729, 0.4126], ["Si", 0.522, 0.0072, 0.4151], ["Si", 0.7264, 0.2171, 0.4149], ["Si", 0.5243, 0.5543, 0.4187], ["Si", 0.7478, 0.7409, 0.4032], ["Si", 0.128, 0.3747, 0.3695], ["Si", 0.3719, 0.1252, 0.3794], ["Si", 0.1168, 0.877, 0.3772], ["Si", 0.3763, 0.6285, 0.3714], ["Si", 0.6199, 0.3799, 0.3816], ["Si", 0.8704, 0.1248, 0.3715], ["Si", 0.626, 0.8804, 0.3681], ["Si", 0.884, 0.6167, 0.3701], ["Si", 0.9973, 0.2502, 0.3306], ["Si", 0.2481, 0.0006, 0.3346], ["Si", 0.0026, 0.7526, 0.3314], ["Si", 0.2546, 0.5005, 0.3301], ["Si", 0.4975, 0.2523, 0.3357], ["Si", 0.7526, 0.0019, 0.3288], ["Si", 0.4993, 0.7518, 0.3297], ["Si", 0.7463, 0.4932, 0.3331], ["Si", 0.125, 0.125, 0.2899], ["Si", 0.375, 0.375, 0.2899], ["Si", 0.125, 0.625, 0.2899], ["Si", 0.375, 0.875, 0.2899], ["Si", 0.625, 0.125, 0.2899], ["Si", 0.875, 0.375, 0.2899], ["Si", 0.625, 0.625, 0.2899], ["Si", 0.875, 0.875, 0.2899], ["Si", 0.0, 0.0, 0.2485], ["Si", 0.25, 0.25, 0.2485], ["Si", 0.0, 0.5, 0.2485], ["Si", 0.25, 0.75, 0.2485], ["Si", 0.5, 0.0, 0.2485], ["Si", 0.75, 0.25, 0.2485], ["Si", 0.5, 0.5, 0.2485], ["Si", 0.75, 0.75, 0.2485], ["Si", 0.125, 0.375, 0.207], ["Si", 0.375, 0.125, 0.207], ["Si", 0.125, 0.875, 0.207], ["Si", 0.375, 0.625, 0.207], ["Si", 0.625, 0.375, 0.207], ["Si", 0.875, 0.125, 0.207], ["Si", 0.625, 0.875, 0.207], ["Si", 0.875, 0.625, 0.207], ["Si", 0.0, 0.25, 0.1656], ["Si", 0.25, 0.0, 0.1656], ["Si", 0.0, 0.75, 0.1656], ["Si", 0.25, 0.5, 0.1656], ["Si", 0.5, 0.25, 0.1656], ["Si", 0.75, 0.0, 0.1656], ["Si", 0.5, 0.75, 0.1656], ["Si", 0.75, 0.5, 0.1656], ["Si", 0.125, 0.125, 0.1242], ["Si", 0.375, 0.375, 0.1242], ["Si", 0.125, 0.625, 0.1242], ["Si", 0.375, 0.875, 0.1242], ["Si", 0.625, 0.125, 0.1242], ["Si", 0.875, 0.375, 0.1242], ["Si", 0.625, 0.625, 0.1242], ["Si", 0.875, 0.875, 0.1242], ["Si", 0.9969, 0.9997, 0.0803], ["Si", 0.2511, 0.2519, 0.0827], ["Si", 0.001, 0.4982, 0.0815], ["Si", 0.2464, 0.7544, 0.0824], ["Si", 0.5017, 0.9941, 0.083], ["Si", 0.7559, 0.2458, 0.0829], ["Si", 0.495, 0.5007, 0.0851], ["Si", 0.7522, 0.7532, 0.0812], ["Si", 0.1248, 0.371, 0.0389], ["Si", 0.3767, 0.1207, 0.0436], ["Si", 0.1219, 0.8714, 0.0368], ["Si", 0.3694, 0.6232, 0.0441], ["Si", 0.6183, 0.3715, 0.0469], ["Si", 0.8629, 0.114, 0.0373], ["Si", 0.6206, 0.8709, 0.0382], ["Si", 0.8792, 0.6282, 0.0393], ["Si", 0.0233, 0.2163, 0.0006], ["Si", 0.2378, 0.019, 0.0008], ["Si", 0.0212, 0.7236, 0.9927], ["Si", 0.2311, 0.5235, 0.0015], ["Si", 0.5204, 0.2283, 0.0048], ["Si", 0.6996, 0.0121, 0.9905], ["Si", 0.5166, 0.7123, 0.0023], ["Si", 0.7232, 0.5146, 0.0091], ["O", 0.738, 0.0353, 0.5005], ["O", 0.0706, 0.0324, 0.6047], ["O", 0.013, 0.8034, 0.6146], ["O", 0.6997, 0.5497, 0.7737], ["O", 0.7762, 0.4343, 0.9695], ["O", 0.3777, 0.0412, 0.6804], ["Ta", 0.7839, 0.8755, 0.4928], ["O", 0.2267, 0.16, 0.8319], ["O", 0.7145, 0.3237, 0.7334], ["O", 0.8672, 0.3214, 0.8047], ["Ta", 0.9016, 0.992, 0.7519], ["O", 0.8034, 0.9326, 0.6265], ["Ta", 0.5639, 0.629, 0.749], ["O", 0.8838, 0.0908, 0.5582], ["O", 0.1859, 0.6134, 0.6152], ["Ta", 0.74, 0.4429, 0.9148], ["Ta", 0.3652, 0.325, 0.7436], ["O", 0.4915, 0.9263, 0.4549], ["Ta", 0.8365, 0.1748, 0.8404], ["Ta", 0.4592, 0.7632, 0.4818], ["Ta", 0.8139, 0.2668, 0.6816], ["O", 0.1363, 0.4542, 0.5402], ["O", 0.8684, 0.8148, 0.8775], ["O", 0.8217, 0.8084, 0.4404], ["O", 0.8217, 0.8854, 0.7107], ["O", 0.8619, 0.1276, 0.7184], ["O", 0.1384, 0.2893, 0.5986], ["O", 0.0921, 0.4292, 0.6571], ["O", 0.0684, 0.9857, 0.8994], ["Ta", 0.2223, 0.5841, 0.8391], ["O", 0.9391, 0.5165, 0.5962], ["O", 0.5925, 0.9427, 0.6666], ["O", 0.7495, 0.689, 0.633], ["O", 0.9911, 0.2702, 0.954], ["O", 0.7874, 0.4346, 0.6597], ["O", 0.2065, 0.9128, 0.8286], ["Ta", 0.9417, 0.6541, 0.8888], ["O", 0.456, 0.5028, 0.7388], ["Ta", 0.1095, 0.0402, 0.8452], ["Ta", 0.2736, 0.3196, 0.8485], ["O", 0.1146, 0.6652, 0.876], ["O", 0.6275, 0.7088, 0.7038], ["O", 0.3021, 0.421, 0.8033], ["Ta", 0.8858, 0.1563, 0.502], ["O", 0.4188, 0.8866, 0.8758], ["O", 0.0093, 0.2, 0.8662], ["O", 0.3285, 0.4929, 0.8782], ["O", 0.4907, 0.0054, 0.8143], ["O", 0.4717, 0.5868, 0.4643], ["Ta", 0.2283, 0.023, 0.7111], ["Ta", 0.9074, 0.9345, 0.915], ["O", 0.3139, 0.9194, 0.7584], ["Ta", 0.7213, 0.8325, 0.6682], ["O", 0.8052, 0.2371, 0.4566], ["Ta", 0.3777, 0.8669, 0.8082], ["O", 0.6435, 0.7876, 0.4997], ["O", 0.6229, 0.6114, 0.9892], ["Ta", 0.4439, 0.9007, 0.9309], ["O", 0.2801, 0.1721, 0.744], ["Ta", 0.0735, 0.3546, 0.4959], ["O", 0.4536, 0.7482, 0.9573], ["O", 0.8263, 0.0533, 0.8831], ["Ta", 0.5866, 0.1315, 0.7958], ["O", 0.4815, 0.2638, 0.785], ["O", 0.211, 0.4059, 0.73], ["Ta", 0.0802, 0.4932, 0.7086], ["O", 0.9413, 0.5646, 0.7509], ["O", 0.6443, 0.6457, 0.42], ["O", 0.9656, 0.632, 0.6714], ["Ta", 0.1173, 0.7325, 0.6527], ["O", 0.5902, 0.9652, 0.9486], ["O", 0.6385, 0.1509, 0.9877], ["O", 0.8192, 0.9672, 0.9622], ["O", 0.0619, 0.1785, 0.4981], ["O", 0.4149, 0.2718, 0.8773], ["O", 0.5685, 0.4369, 0.9147], ["O", 0.7655, 0.0742, 0.7925], ["O", 0.9707, 0.7619, 0.9449], ["O", 0.6631, 0.2081, 0.8419], ["O", 0.2085, 0.3078, 0.9109], ["Ge", 0.0799, 0.1728, 0.6294], ["O", 0.1275, 0.6202, 0.9834], ["O", 0.4034, 0.7712, 0.5307], ["O", 0.8886, 0.848, 0.5396], ["O", 0.9382, 0.3674, 0.7194], ["O", 0.6703, 0.1908, 0.6603], ["O", 0.1296, 0.1152, 0.9871], ["O", 0.116, 0.4188, 0.8523], ["O", 0.167, 0.6409, 0.7025], ["O", 0.588, 0.0778, 0.7387], ["O", 0.0656, 0.9965, 0.7385], ["O", 0.7662, 0.6015, 0.8984], ["O", 0.1159, 0.1262, 0.4216], ["O", 0.9245, 0.8254, 0.7799], ["Ta", 0.0355, 0.3357, 0.9031], ["O", 0.3013, 0.7745, 0.4528], ["Ta", 0.1034, 0.4658, 0.5969], ["O", 0.1518, 0.1387, 0.6754], ["O", 0.213, 0.3172, 0.4591], ["O", 0.9738, 0.0568, 0.8099], ["O", 0.9671, 0.4951, 0.9152], ["O", 0.9397, 0.0102, 0.4631], ["Ta", 0.3999, 0.3861, 0.9234], ["Ge", 0.9747, 0.6788, 0.7882], ["Ge", 0.8507, 0.5671, 0.6388], ["O", 0.3143, 0.484, 0.9619], ["O", 0.8288, 0.3205, 0.8858], ["O", 0.1296, 0.6375, 0.7924], ["O", 0.9956, 0.4487, 0.4545], ["O", 0.3374, 0.7037, 0.8302], ["O", 0.5011, 0.7586, 0.7805], ["Ta", 0.8215, 0.4212, 0.7619], ["O", 0.9114, 0.6161, 0.8332], ["O", 0.4469, 0.2735, 0.9638], ["O", 0.1877, 0.875, 0.6762], ["O", 0.4567, 0.2681, 0.6994], ["Ta", 0.9253, 0.9456, 0.5868], ["O", 0.13, 0.6236, 0.4254], ["Ta", 0.5367, 0.1061, 0.6868], ["O", 0.6198, 0.1169, 0.4262], ["O", 0.9295, 0.2202, 0.6429], ["O", 0.9128, 0.3252, 0.5201], ["O", 0.3103, 0.9754, 0.9583]]}, "definitions": "The barrier for holes is the channel's valence edge less the insulator's, and that for electrons is the insulator's conduction edge less the channel's. By our own rule, the glass's valence edge passes over one filled level for every 20 anions, which in oxides usually puts it 0.2 to 0.7 eV under the highest, and with nitrogen can put it further. Its conduction edge passes over up to as many empty levels that are spread over fewer than ten atoms.", "notes_on_the_results": {"why_null": "Most of this design's stacks have no gap, so charge can cross their interfaces and pin the line-up. The mean barriers are left null, as are those of each stack with no gap."}, "run_times": ["r²SCAN and HSE06 on the channel's crystal in our DFT code (8 atoms): 26 s on 16 vCPUs (Intel Xeon).", "melt, quench and vibrations of the glass with PET-MAD, 6 runs (100 atoms): 2,168 to 2,248 s each on 4 vCPUs (AMD EPYC).", "r²SCAN relaxation of the glass in our DFT code, 6 runs (100 atoms): 132 to 803 s each on 16 vCPUs (AMD EPYC, Intel Xeon).", "levels of the glass in our DFT code, once with HSE06 and twice with dielectric-dependent PBE0, 6 runs (100 atoms): 270 to 568 s each on 16 vCPUs (AMD EPYC, Intel Xeon).", "melt and quench of the insulator on the channel with PET-MAD, 10 runs (211 atoms): 641 to 1,062 s each on 16 vCPUs (AMD EPYC, Intel Xeon).", "r²SCAN relaxation of the stack in our DFT code, 10 runs (211 atoms): 128 to 222 s each on 16 vCPUs (AMD EPYC, Intel Xeon)."]}